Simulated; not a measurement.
{"formula": "Tl5NpO6", "space_group": "C2/m", "property": "Bader charges", "method": {"name": "r²SCAN, with Bader's analysis of the density", "program": "our DFT code", "known_error": "In our tests on over 100 crystals, our DFT code's and VASP's mean charges of an element differed by 0.01 e in the median, and by about 0.3 e at most, in perchlorates, where our DFT code's match a calculation with all the electrons."}, "notes": ["Sites are numbered by element in the order of the structure's list, and are given only where an element's atoms differ by 0.05 e or more.", "A Bader charge is not an oxidation state: in a salt it's usually smaller, and in an alloy it also counts how the atoms share the space.", "Our own script averages the atoms' charges, and gives any maximum of the density on a bond between two like atoms of a non-metal or metalloid to those atoms.", "The values leave out spin–orbit coupling.", "The remaining notes are on the crystal's structure and ground state.", "Where empty 5f levels set the gap, that in r²SCAN can be far narrower than a hybrid functional's, and we haven't tested it against measurement.", "With spin–orbit coupling a gap in r²SCAN is usually too narrow, so it needn't be nearer the real one than the gap without."], "structure": {"cell": {"a": 6.759, "b": 11.579, "c": 6.356, "beta": 108.58}, "sites": [["Tl", "2a", 0, 0, 0], ["Tl", "4g", 0, 0.3398, 0], ["Tl", "4h", 0, 0.1667, 0.5], ["Np", "2d", 0, 0.5, 0.5], ["O", "4i", 0.3304, 0, 0.732], ["O", "8j", 0.1859, 0.3796, 0.6788]], "relaxed_in": "r²SCAN", "starting_structure": "a calculated one from the Alexandria database"}, "values": {"mean_charges_e": {"Tl": 0.72, "Np": 2.85, "O": -1.07}, "charges_of_unlike_sites_e": {"Tl1": 0.73, "Tl2": 0.69, "Tl3": 0.74, "O1": -1.12, "O2": -1.05}, "mean_basin_volumes_Å3": {"Tl": 27.7, "Np": 13.3, "O": 14.0}}, "ground_state": {"method": "r²SCAN", "program": "our DFT code", "energy_above_hull_meV_per_atom": 60, "magnetic_order": "none"}, "run_times": {"this_property": ["Our DFT code, r²SCAN single point with Bader charges (12 atoms, 180 k-points): 35 s on 4 vCPUs (Intel Xeon)."]}}